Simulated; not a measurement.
{"formula": "Cs2Ti2O5", "space_group": "C2/m", "property": "Bader charges", "method": {"name": "r²SCAN, with Bader's analysis of the density", "program": "our DFT code", "known_error": "In our tests on over 100 crystals, our DFT code's and VASP's mean charges of an element differed by 0.01 e in the median, and by about 0.3 e at most, in perchlorates, where our DFT code's match a calculation with all the electrons."}, "notes": ["Sites are numbered by element in the order of the structure's list, and are given only where an element's atoms differ by 0.05 e or more.", "A Bader charge is not an oxidation state: in a salt it's usually smaller, and in an alloy it also counts how the atoms share the space.", "Our own script averages the atoms' charges, and gives any maximum of the density on a bond between two like atoms of a non-metal or metalloid to those atoms.", "The remaining notes are on the crystal's structure and ground state.", "In a wide-gap oxide of Ti, V, Nb, Ta, Mo or W, the gap in r²SCAN is typically 0 to 15% below the measured edge of absorption, by our tests."], "values": {"mean_charges_e": {"Cs": 0.85, "Ti": 2.24, "O": -1.24}, "charges_of_unlike_sites_e": {"O1": -1.26, "O2": -1.16, "O3": -1.3}, "mean_basin_volumes_Å3": {"Cs": 32.7, "Ti": 7.8, "O": 16.1}}, "structure": {"cell": {"a": 11.406, "b": 3.847, "c": 7.511, "beta": 101.28}, "sites": [["Cs", "4i", 0.3958, 0, 0.6508], ["Ti", "4i", 0.1466, 0, 0.9183], ["O", "2a", 0, 0, 0], ["O", "4i", 0.1189, 0, 0.6854], ["O", "4i", 0.3216, 0, 0.019]], "relaxed_in": "r²SCAN", "starting_structure": "a calculated one, made by putting other elements into a structure from the Materials Project or the Crystallography Open Database and relaxing it with the learned potential PET-OMat"}, "ground_state": {"method": "r²SCAN", "program": "our DFT code", "energy_above_hull_meV_per_atom": 0, "magnetic_order": "none"}, "run_times": {"this_property": ["Our DFT code, r²SCAN single point with Bader charges (9 atoms, 240 k-points): 23 s on 4 vCPUs (Intel Xeon)."]}}